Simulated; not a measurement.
{"formula": "Ca2Zn3Al", "space_group": "Cm", "property": "optical response and colour of a metal", "method": {"name": "r²SCAN", "program": "our DFT code", "known_error": "In our tests on 21 metals, its reflectance near 633 nm missed the measured one by 4 percentage points in the median, but by 19 to 28 in copper, TiN and AuAl₂, and in an earlier test by 38 in VN."}, "notes": ["The spectrum is that of independent particles, without local fields or spin–orbit coupling. The free electrons' damping isn't calculated, but taken as 0.1 eV. The transitions between bands are smeared by 0.1 eV, and their lifetimes, which would smooth peaks and dips, are left out.", "A reflectance is a flat surface's at normal incidence, and the colour is that of its mirror reflection in daylight. They and ε are means over polarisations. The film is free-standing and has that mean ε, and the sunlight is AM1.5G. The sphere is far smaller than the wavelength, and a value for a range is a mean over photon energy. The dip is the lowest clear local minimum from 390 to 750 nm, and its place is only rough.", "The lowest plasmon is taken as the first energy at which ε₁ rises through zero with an ε₂ under 2, or under 5 if that zero is sharp. The strongest peak of energy loss can lie far higher. Over 8 eV ε₁ often grazes zero, so the plasmon can be many eV wide, and another zero could have counted. Its energy hasn't been tested against measurement."], "structure": {"cell": {"a": 10.506, "b": 4.49, "c": 7.328, "beta": 132.79}, "sites": [["Ca", "2a", 0, 0, 0], ["Ca", "2a", 0.0974, 0, 0.6027], ["Zn", "2a", 0.3856, 0, 0.5855], ["Zn", "2a", 0.3851, 0, 0.1954], ["Zn", "2a", 0.7118, 0, 0.027], ["Al", "2a", 0.7139, 0, 0.403]], "relaxed_in": "r²SCAN", "starting_structure": "a calculated one from the Alexandria database"}, "values": {"unscreened_plasma_energy_of_free_electrons_eV": 4.2, "least_unscreened_plasma_energy_over_polarisations_eV": 3.24, "polarisation_of_plasmon_and_onset": "in the direction in which the crystal conducts best", "lowest_plasmon_eV": 12.22, "interband_onset_eV": null, "reflectance_percent": {"450 nm": 60, "550 nm": 69, "633 nm": 67, "650 nm": 66}, "permittivity_at_633_nm": {"ε1": -11, "ε2": 24}, "dip_in_reflectance": {"wavelength_nm": 700, "reflectance_percent": 62}, "interband_ε2": {"0.5 eV": 58, "0.75 eV": 49, "1 eV": 43, "1.25 eV": 30, "1.5 eV": 28, "2 eV": 23, "3 eV": 8.4, "5 eV": 4.7}, "plasmonic_quality_−ε1/ε2_at_633_nm": 0.46, "colour_CIELAB": {"L*": 86, "a*": -2, "b*": 7, "C*": 7}, "sunlight_absorbed_by_an_opaque_piece_percent": 34, "daylight_through_a_10_nm_film_percent": 24, "width_of_hyperbolic_range_eV": 0.0, "absorption_of_a_small_sphere_in_water_um2_per_um3": {"400 to 700 nm": 20, "700 to 1350 nm": 4.5}, "mean_interband_ε2_from_800_to_2500_nm": 40}, "ground_state": {"method": "r²SCAN", "program": "our DFT code", "energy_above_hull_meV_per_atom": 0, "magnetic_order": "none"}, "repeats": [{"of": "a metal's optical spectrum", "report": ["Where the record gives no value, any figure that this repeat has for it isn't a value either.", "Optical spectrum by independent particles, in VASP with r²SCAN, on the structure that r²SCAN relaxed in our DFT code, without local fields or spin–orbit coupling. It takes from our DFT code what the highest bands add to ε₁. The free electrons' damping isn't calculated, but taken as 0.1 eV. VASP smears the transitions by 0.25 eV, against 0.1 in our DFT code, so more of the lowest ones' absorption can show at 0.5 eV.", "The free electrons' plasma energy is 4.22 eV (4.7 along b, 4.5 perpendicular to the bc plane and 3.3 along c). The plasmon is given for light polarised in the direction in which the crystal conducts best. With the other transitions, the lowest plasmon lies at 12.23 eV, where that polarisation's ε₁ rises through zero and ε₂, with the free electrons' part, is 0.34.", "The transitions between bands give a mean ε₂ of 50 at 0.5 eV, 41 at 1 eV, 21 at 2 eV, 8.6 at 3 eV and 4.5 at 5 eV. Up to 8 eV, it has a peak of 50 at 0.6 eV. For light polarised in the direction in which the crystal conducts best, their ε₂ is already over 1 at 0.3 eV, the lowest energy that is looked at, so no onset is given. A clear window, in which it stays under 1 just above the plasmon, is looked for only where the plasmon lies under 5 eV.", "At 633 nm (1.96 eV) the mean ε is −9.6 + 22i, so that −ε₁/ε₂ is 0.44, and a flat surface reflects 66%, as a mean over polarisations. With the polarisation, the reflectance runs from 63 to 69%, a contrast of 6 points.", "It reflects 60% at 450 nm, 66% at 550 nm and 65% at 650 nm. In daylight that is a lightness L* of 85, with a* = −1 (red is positive and green negative) and b* = 4 (yellow is positive and blue negative), for a chroma of 5.", "An opaque piece absorbs 35% of sunlight (AM1.5G), and a free film 10 nm thick, with its ε averaged over directions, would pass 24% of daylight.", "A sphere of it in water, far smaller than the wavelength, has a cross-section for absorption, in μm² for each μm³, of 19 from 400 to 700 nm and 4.4 from 700 to 1350 nm, as means over photon energy. It has no strong, clear peak between 0.5 and 5 eV, but rises to 110 by 5 eV. The sphere's plasmon needs ε₁ near −3.5 and a small ε₂.", "From 800 to 2500 nm the transitions between bands give a mean ε₂ of 40. Within that range their ε₂ is 50 at 0.5 eV, 48 at 0.75 eV, 41 at 1 eV, 34 at 1.25 eV and 28 at 1.5 eV.", "From 0.86 eV to 1.54 eV, ε₁ is negative for one polarisation and positive for another. But to count as hyperbolic it has to be larger in size than ε₂ in both, and no such range is 0.05 eV wide. Within that stretch it comes nearest at 1.20 eV, where ε is −16 + 40i along b and 6.8 + 31i at 9° from c.", "These values are from the mean of the spectra on several k-meshes, whose plasma energies are 4.1, 4.2 and 4.3 eV."]}], "notes_on_the_results": {"notes": ["The free electrons' plasma energy is 4.20 eV (4.8 along b, 4.4 perpendicular to the bc plane and 3.2 along c). The plasmon is given for light polarised in the direction in which the crystal conducts best. With the transitions between bands, the lowest plasmon lies at 12.22 eV, where that polarisation's ε₁ rises through zero and ε₂, with the free electrons' part, is 0.33.", "Up to 8 eV, the mean ε₂ of the transitions between bands has a local peak of 57 at 0.5 eV. For light polarised in the direction in which the crystal conducts best, the ε₂ of the transitions between bands is already over 1 at 0.3 eV, the lowest energy that is looked at, so no onset is given. A clear window, in which it stays under 1 just above the plasmon, is looked for only where the plasmon lies under 5 eV.", "At 633 nm, depending on the polarisation, the reflectance runs from 65 to 70%, a contrast of 5 points.", "The absorption of a small sphere of it in water has no strong, clear peak between 0.5 and 5 eV, but rises to 107 μm² per μm³ by 5 eV. The sphere's plasmon needs ε₁ near −3.5 and a small ε₂.", "From 0.94 eV to 1.60 eV, ε₁ is negative for one polarisation and positive for another, and that is the widest of several such stretches. But to count as hyperbolic it has to be larger in size than ε₂ in both, and no such range is 0.05 eV wide. Within that stretch it comes nearest at 1.28 eV, where ε is −17 + 29i nearly perpendicular to the bc plane and 8.7 + 31i at 10° from c."]}, "run_times": {"this_property": ["Our DFT code, r²SCAN single point with independent-particle optics (6 atoms, 500 k-points, 250-point k-mesh for the optics, 78 bands, k·p interpolation between the k-points): 78 s on 4 vCPUs (AMD EPYC)."]}}